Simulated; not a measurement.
{"formula": "Na2YPaSe4", "space_group": "P2/m", "property": "magnetic ground state among collinear orders", "method": {"name": "r²SCAN+rVV10", "program": "dft", "known_error": "On compounds of Ce, Yb and the actinides in our tests, it told rightly whether a magnet has a net moment or is an antiferromagnet in 29 of 41, and gave moments to 30 of 43 that have no magnetic order. Its competing phases and elements may have used any of our builds. Put on one zero, their energies agreed within 0.13 meV per atom in nine of ten, but about one magnetic run in fifty ended in another state."}, "notes": ["The moments are spins alone, and a site's is that within a sphere whose radius is about 0.4 of its atom's shortest bond.", "The values with spin–orbit coupling rest on a further run, with no atom moved and the spins started along c. All the others leave it out.", "Few compounds of Pa have been made, so a missing competing phase is likelier than usual.", "A partly filled 5f shell has several states in r²SCAN, and a calculation can end in one that is up to 0.1 eV per atom above the lowest, with another gap and another ranking of the magnetic orders.", "The moments on protactinium are the spins alone, without the orbital moment, which opposes the spin and is usually as large or larger. The real moments on protactinium, and their order, may be quite different, or they may vanish.", "The fillings of the 5f orbitals in these states weren't compared, so some of the difference between them may not be a coupling of the spins.", "r²SCAN puts the filled 5f levels of protactinium too high and the empty ones too low, which can close a gap.", "r²SCAN+rVV10 can give a metal moments that are too large, or that the real one lacks, and can choose the wrong order."], "caution": "Some of these results are doubtful; see the notes after them.", "structure": {"cell": {"a": 7.182, "b": 4.077, "c": 7.338, "beta": 108.64}, "sites": [["Na", "1a", 0, 0, 0], ["Na", "1e", 0.5, 0.5, 0], ["Y", "1f", 0, 0.5, 0.5], ["Pa", "1g", 0.5, 0, 0.5], ["Se", "2m", 0.2426, 0, 0.7362], ["Se", "2n", 0.248, 0.5, 0.2593]], "relaxed_in": "r²SCAN+rVV10", "starting_structure": "a calculated one from the Alexandria database"}, "values": {"magnetic_order": "antiferromagnetic", "kind_of_order_is_decided_in_this_method": true, "net_moment_μB_per_formula_unit": 0.0, "site_moments_μB": {"Y": [0.06, -0.06], "Pa": [1.33, -1.33]}, "with_spin_orbit": {"sizes_of_spin_moments_μB": {"Pa": 1.22}}, "without_it_on_the_same_k_points": {"sizes_of_spin_moments_μB": {"Pa": 1.33}}}, "ground_state": {"method": "r²SCAN+rVV10", "program": "dft", "energy_above_hull_meV_per_atom": 34}, "notes_on_the_results": {"notes": ["By their coarse meshes of k-points, the list's energies can be several meV off.", "Spins are parallel out to 7.18 Å, and opposed in half of the Pa–Pa pairs at 7.34 Å and in none at 8.15 Å. The spins form (001) layers 7.0 Å apart, two up and two down.", "This is the lowest state found from 12 collinear starts. The list's distances and energies, per Pa, are from rougher runs with fewer k-points, on the structure relaxed from parallel spins. With the two compared states relaxed and with the full k-points, this state lies 31 meV per Pa below parallel spins. The list leaves out further states, from −4.5 up.", "Spin–orbit coupling takes the ground state's density of states at the Fermi level from 0.25 to 0.32 per eV per atom."]}}